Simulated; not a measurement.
{"formula": "BaCaMg", "space_group": "Imma", "property": "magnetic ground state among collinear orders", "method": {"name": "r²SCAN", "program": "dft", "known_error": "On metals with no moment on V to Ni or in an f shell in our tests, it told rightly whether a magnet has a net moment or is an antiferromagnet in 4 of 7, gave moments to 7 of 18 that have no magnetic order, and made weak magnets' moments several times too large. Its competing phases and elements may have used any of our builds. Put on one zero, their energies agreed within 0.13 meV per atom in nine of ten, but about one magnetic run in fifty ended in another state."}, "notes": ["The moments are spins alone, and a site's is that within a sphere whose radius is about 0.4 of its atom's shortest bond.", "The polarisation is averaged over about 0.1 eV."], "caution": "Some of these results are doubtful; see the notes after them.", "structure": {"cell": {"a": 7.209, "b": 7.432, "c": 9.622}, "sites": [["Ba", "4e", 0, 0.25, 0.6128], ["Ca", "4a", 0, 0, 0], ["Mg", "4c", 0.25, 0.25, 0.25]], "relaxed_in": "r²SCAN", "starting_structure": "a calculated one from the Alexandria database"}, "values": {"magnetic_order": "ferrimagnetic", "kind_of_order_is_decided_in_this_method": false, "net_moment_μB_per_formula_unit": 0.01, "magnetisation_T": 0.001, "site_moments_μB": {"Ca": 0.04, "Mg": -0.07}, "spin_polarisation_at_fermi_level_percent": 13, "list_of_orders": [{"order": "parallel spins", "energy_meV_per_magnetic_atom": 0}, {"order": "no moments", "energy_meV_per_magnetic_atom": 7.8}]}, "ground_state": {"method": "r²SCAN", "program": "dft", "energy_above_hull_meV_per_atom": 52}, "notes_on_the_results": {"notes": ["By their coarse meshes of k-points, the list's energies can be several meV off.", "Another structure of this formula, one from Alexandria in space group I4mm, lies 10 meV per atom below the crystal.", "The magnetic order is undecided, since a rougher run with opposed spins, which are slight within the atomic spheres, ended near or below parallel spins and wasn't followed up. The values are for the lowest of the other states. Spins are opposed in all of the Ca–Mg pairs at 3.53 Å and in none of the Mg–Mg pairs at 3.60 Å. DFT often gives a metal weak moments that the real one lacks, so this one's may not be real.", "No state is clearly lower than this one, of those found from seven collinear starts. The list's distances and energies, per Ca or Mg atom, are from rougher runs with fewer k-points, on the structure relaxed from parallel spins. With the two compared states relaxed and with the full k-points, the best other state whose large spins aren't parallel lies 5.4 meV per Ca or Mg atom higher. One rougher run, whose opposed spins are slight within the atomic spheres, ended 0.6 meV per Ca or Mg atom below parallel spins, and isn't counted among the other states. So parallel spins may lead by less or not at all."]}}